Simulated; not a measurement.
{"formula": "Tl3Ba2USe6", "space_group": "C2/m", "property": "orbital make-up of the electronic states", "method": {"name": "r²SCAN+rVV10, with Löwdin's projections of the states", "program": "our DFT code", "known_error": "In our tests on 61 crystals, our DFT code and VASP agreed within 0.05 eV on a centre and 1 point on a share nine times in ten, but another choice of orbitals often changes a share by 10 to 60% of itself, and typically moves a centre by 0.1 eV, or by 0.3 for an early metal's d and 0.7 for a metal's p."}, "notes": ["Our DFT code projects the states on free atoms' orbitals, made orthogonal by Löwdin's method, and our own script averages over energy, so counts and shares are approximate.", "A shell's centre is the mean energy of the middle 80% of its filled states, over all its element's atoms, and its marks are the means around their 10% and 90% points. Its count includes its share of the bonds, so a formally empty shell has one too.", "In reality the 5f states of U are much changed by spin–orbit coupling and by correlation, which are left out, so their figures are only a rough guide.", "The shares of the highest filled and the lowest empty state are means over any states that are degenerate with them. Those within 0.3 eV can differ, since a flatter band nearby can outweigh that state.", "The rest of the states lies in shells that aren't named, such as most elements' outer s, or in no orbital, as between the atoms. Most metals' empty p shells aren't projected on, so their neighbours' counts and shares take in part of that weight.", "The empty d shell of Ba is projected on for the shares, and not for the counts.", "The d shells of Ba and U are wide enough to take in part of the neighbours' states, so their weight in the filled states can be too high.", "These states are calculated without spin–orbit coupling, which would split Ba 5p, Se 4p and Tl 6p.", "The remaining notes are on the crystal's structure and ground state.", "A partly filled 5f shell has several states in r²SCAN, and a calculation can end in one that is up to 0.1 eV per atom above the lowest, with another gap and another ranking of the magnetic orders.", "The ground state's moments on uranium are the spins alone, without the orbital moments that spin–orbit coupling brings. The real moments on uranium, and their order, may be quite different, or they may vanish.", "r²SCAN puts the filled 5f levels of uranium too high and the empty ones too low, so the real gap may be much wider than r²SCAN's.", "With spin–orbit coupling a gap in r²SCAN+rVV10 is usually too narrow, so it needn't be nearer the real one than the gap without.", "r²SCAN+rVV10 can choose the wrong magnetic order, or give one to a crystal that really has none."], "caution": "The crystal's structure or ground state is in some doubt; see the notes after the results.", "structure": {"cell": {"a": 7.886, "b": 13.531, "c": 7.809, "beta": 109.12}, "sites": [["Tl", "2a", 0, 0, 0], ["Tl", "4g", 0, 0.3336, 0], ["Ba", "4h", 0, 0.1659, 0.5], ["U", "2d", 0, 0.5, 0.5], ["Se", "4i", 0.2877, 0, 0.7278], ["Se", "8j", 0.2157, 0.3566, 0.7152]], "relaxed_in": "r²SCAN+rVV10", "starting_structure": "a calculated one from the Alexandria database"}, "values": {"filled_shells": {"Tl 6s": {"electrons_per_atom": 1.9, "centre_eV": -4.12, "lower_mark_eV": -5.1, "upper_mark_eV": -0.5}, "Tl 6p": {"electrons_per_atom": 1.0, "centre_eV": null, "lower_mark_eV": null, "upper_mark_eV": -1.0}, "Ba 5p": {"electrons_per_atom": 6.0, "centre_eV": -12.4, "lower_mark_eV": -13.0, "upper_mark_eV": -11.2}, "U 6d": {"electrons_per_atom": 2.7, "centre_eV": null, "lower_mark_eV": null, "upper_mark_eV": -0.9}, "U 5f": {"electrons_per_atom": 2.8, "centre_eV": -0.55, "lower_mark_eV": -1.5, "upper_mark_eV": 0.0}, "Se 4p": {"electrons_per_atom": 4.7, "centre_eV": -1.53, "lower_mark_eV": -3.2, "upper_mark_eV": -0.6}}, "shares_within_0.3_eV_of_the_valence_band_top_percent": {"U 5f": 49, "Se 4p": 35, "Tl 6s": 11, "Ba 5d": 1, "Tl 6p": 1, "U 6d": 1, "the rest": 2}, "shares_within_0.3_eV_of_the_conduction_band_bottom_percent": {"U 5f": 66, "Se 4p": 22, "Ba 5d": 4, "Tl 6p": 4, "Tl 6s": 1, "the rest": 3}, "shares_of_the_highest_filled_state_percent": {"Se 4p": 43, "U 5f": 38, "Tl 6s": 15, "Tl 6p": 1, "the rest": 2}, "shares_of_the_lowest_empty_state_percent": {"U 5f": 70, "Se 4p": 14, "Tl 6p": 7, "Ba 5d": 5, "Tl 6s": 1, "the rest": 3}}, "ground_state": {"method": "r²SCAN+rVV10", "program": "our DFT code", "energy_above_hull_meV_per_atom": 0, "magnetic_order": "antiferromagnetic"}, "notes_on_the_results": {"notes": ["Part of Tl 6p lies far down, among the s bands, which pull its lower mark down to −11.9 eV, and can pull its centre too, which comes out at −3.32 eV, so neither is given as a value.", "Part of U 6d lies far down, among the s bands, which pull its lower mark down to −11.9 eV, and can pull its centre too, which comes out at −3.52 eV, so neither is given as a value.", "Energies are from the valence-band top, and states are counted down to −12 eV, or −17 for Tl 6s, Tl 6p, Ba 5p, U 6d and Se 4p. A shell may have gaps between its marks, so its centre is a mean and needn't be a level. Weight in a distant band can pull a mark far out, and the centre too.", "The highest energy at which Ba 5p holds most of the states is −12.28 eV, with no empty range between that and the next filled states.", "The remaining notes are on the crystal's structure and ground state.", "The ground state's band edges weren't searched for again with spin–orbit coupling, so its gap with that may be too wide."]}, "run_times": {"this_property": ["Our DFT code, r²SCAN+rVV10 single point with density of states, 2 runs (24 atoms, 48 k-points, 324-point k-mesh for the density of states, spin-polarised): 8.0 to 8.4 min each on 16 vCPUs (AMD EPYC).", "Of these, the runs added for the analysis of the shells (methods run: r²SCAN+rVV10) used 2.3 vCPU-hours.", "Of these, the runs added for the analysis of the band edges (methods run: r²SCAN+rVV10) used 2.1 vCPU-hours.", "A calculation may also rest on runs that weren't added for it."]}}